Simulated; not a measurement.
{"formula": "RaCa2Y6O12", "space_group": "P-6", "property": "relaxed structure and formation energy", "method": {"name": "r²SCAN", "program": "dft", "known_error": "On oxides and halides in our tests, it missed measured formation enthalpies by 0.07 eV per atom and volumes by 1% on average."}, "notes": ["A learned potential took the relaxation's first steps, and DFT finished it. No distortion of lower symmetry was looked for, except any that an order of spins or orbitals brings, so the crystal may be unstable against one.", "The values with spin–orbit coupling rest on a further run, with no atom moved. All the others leave it out.", "The hull is built from a list of measured and predicted phases of these elements, in the same method. Most of those were relaxed by a learned potential and then loosely by DFT, which in a few left the potential's cell as it was.", "In our tests the cohesive energies of 22 transition metals missed by 0.4 eV per atom on average, and a compound carries its elements' errors in proportion.", "A label such as Ca1 counts that element's sites, in the structure's order.", "The formation energy is relative to bcc Ra, fcc Ca, hcp Y (ferromagnetic in r²SCAN, unlike the real metal; the moments lower that metal by about 40 meV per Y atom) and O₂ molecules.", "Our list of phases has no other structure of this formula, so none was compared.", "Nearly all the compounds of Ra from which the hull is built are copies of like elements' compounds, so a missing competing phase is likelier than usual.", "Radium has no stable isotope, so this crystal is radioactive.", "The gap in r²SCAN is typically 20 to 30% too narrow, by our tests."], "structure": {"cell": {"a": 10.259, "c": 3.383}, "sites": [["Ra", "1a", 0, 0, 0], ["Ca", "1c", "1/3", "2/3", 0], ["Ca", "1f", "2/3", "1/3", 0.5], ["Y", "3j", 0.0021, 0.35, 0], ["Y", "3k", 0.3494, 0.3481, 0.5], ["O", "3j", 0.1138, 0.802, 0], ["O", "3j", 0.53, 0.3939, 0], ["O", "3k", 0.1313, 0.5267, 0.5], ["O", "3k", 0.2821, 0.1002, 0.5]], "relaxed_in": "r²SCAN", "before_relaxation": {"source": "a guess, made by putting other elements into another crystal's structure, with its cell estimated from like compounds, by learned potentials and a fit to DFT's volumes", "space_group": "P-6", "cell": {"a": 10.228, "c": 3.386}, "sites": [["Ra", "1a", 0, 0, 0], ["Ca", "1c", "1/3", "2/3", 0], ["Ca", "1f", "2/3", "1/3", 0.5], ["Y", "3j", 0.0007, 0.3504, 0], ["Y", "3k", 0.3488, 0.3483, 0.5], ["O", "3j", 0.1136, 0.8039, 0], ["O", "3j", 0.528, 0.3912, 0], ["O", "3k", 0.1318, 0.5264, 0.5], ["O", "3k", 0.2817, 0.0993, 0.5]]}}, "values": {"formation_energy_eV_per_atom": -3.593, "energy_above_hull_meV_per_atom": 35, "cohesive_energy_eV_per_atom": 6.66, "band_gap_eV": 3.78, "gap_is_direct": true, "least_direct_gap_eV": 3.78, "density_g_per_cm3": 5.56, "volume_Å3_per_atom": 14.68, "magnetic_order": "none", "formation_energy_with_spin_orbit_eV_per_atom": -3.593, "band_gap_with_spin_orbit_eV": 3.79, "least_direct_gap_with_spin_orbit_eV": 3.79, "dimensions_of_bonding": 3, "is_polar": false, "nearest_neighbours_Å": {"Y–O": 2.2, "Ca–O": 2.47, "Ra–O": 2.8}, "neighbours": {"Ra": "9 O (3 at 2.80 and 6 at 3.05 Å)", "Ca1": "9 O (6 at 2.50 and 3 at 3.18 Å)", "Ca2": "6 O at 2.47 Å [CaO₆ trigonal prism]", "Y1 and Y2": "6 O at 2.20 to 2.38 Å [YO₆ octahedron, angles 81 to 103°]", "O1": "3 Y (2 at 2.20 and 1 at 2.23 Å), 1 Ra at 2.80 Å and 1 Ca at 3.18 Å", "O2": "3 Y (1 at 2.30 and 2 at 2.38 Å) and 2 Ca at 2.47 Å", "O3": "3 Y (1 at 2.28 and 2 at 2.35 Å) and 2 Ca at 2.50 Å", "O4": "3 Y (2 at 2.26 and 1 at 2.28 Å) and 2 Ra at 3.05 Å"}, "shortest_distances_of_other_pairs_Å": {"Ca–Y": 3.33, "Ra–Ra": 3.38, "Ca–Ca": 3.38, "Y–Y": 3.38, "Ra–Y": 3.58}, "lowest_mixture_of_other_formulas": [{"formula": "Y2O3", "space_group": "Ia-3", "share_of_atoms": 0.556, "formation_energy_eV_per_atom": -3.871, "structure_is_from": "the Materials Project"}, {"formula": "Ra3Y4O9", "space_group": "R32", "share_of_atoms": 0.254, "formation_energy_eV_per_atom": -3.401, "structure_is_by_analogy": true}, {"formula": "CaO", "space_group": "Fm-3m", "share_of_atoms": 0.191, "formation_energy_eV_per_atom": -3.219, "structure_is_from": "the Materials Project"}], "energy_above_that_mixture_meV_per_atom": 35}, "notes_on_the_results": {"notes": ["Through its 9 O, Ra shares faces with 2 Ra and 3 Y, edges with 6 Y, and corners with 3 Ca and 6 Y. Through its 9 O, Ca1 shares faces with 2 Ca and 3 Y, edges with 6 Y, and corners with 3 Ra and 6 Y. Through its 6 O, Ca2 shares faces with 2 Ca, edges with 3 Y, and corners with 12 Y. Through its 6 O, Y1 shares faces with 1 Ra and 1 Ca, edges with 4 Y, and corners with 2 Ra, 4 Ca and 4 Y (Y–O–Y 122 to 126°). Through its 6 O, Y2 shares edges with 2 Ra, 3 Ca and 4 Y, and corners with 2 Ca and 4 Y (Y–O–Y 122 to 126°).", "The relaxed crystal is itself among the listed phases, one built by analogy with a form of BaCa₂Y₆O₁₂.", "No moments survive from a start with parallel spins.", "The band gap is direct, at Γ."]}, "run_times": {"relaxation_and_ground_state": ["The learned potential PET-MAD, first guess at the structure, which DFT may not use (21 atoms): 17 s on 4 vCPUs (AMD EPYC).", "r²SCAN single point, 3 runs (21 atoms): from 22 s (24 k-points) to 81 s (63 k-points, spin-polarised) on 4 vCPUs (Intel Xeon), summing to 2.8 min.", "r²SCAN relaxation (21 atoms, 63 k-points, 7 steps): 44 s on 16 vCPUs (Intel Xeon).", "r²SCAN single point with band energies (21 atoms, 63 k-points, bands at 40 k-points): 19 s on 16 vCPUs (Intel Xeon).", "r²SCAN single point with band energies (21 atoms, 63 k-points, bands at 10 k-points): 50 s on 4 vCPUs (Intel Xeon).", "r²SCAN+SOC single point with band energies (21 atoms, 24 k-points, bands at 8 k-points): 1.8 min on 16 vCPUs (Intel Xeon).", "Together these used 61 vCPU-minutes."]}}